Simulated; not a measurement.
{"material": "amorphous Hf₀.₈Nb₀.₂O₂.₁ on 4H-SiC", "family": "amorphous insulators on GaN and silicon carbide", "design": {"channel": "4H-SiC", "host": "Hf", "guest": "Nb", "share": 0.2, "nitrogen": 0}, "what": "one cell of amorphous Hf₀.₈Nb₀.₂O₂.₁", "formula": "Hf24Nb6O63", "method": "Quenched from the melt with the learned potential PET-MAD, which also gave the vibrations, and relaxed with its cell in r²SCAN (our DFT code). The gap with vibrations is from one snapshot, so its difference from the gap at rest is noisy. A gap is at Γ. It passes over one filled level for every 20 anions, and up to as many empty ones that are spread over fewer than ten atoms. The optical permittivity is from r²SCAN in VASP.", "check_against_measurements": {"summary": "Barriers for holes were compared with 18 photoemission values from three groups, mostly of simple oxides on GaN. A change of insulator within one group's values was 0.63 eV off, against 1.03 eV for predicting no change, but among the metal oxides alone it was hardly better than predicting no change. Barriers for electrons failed the same check (1.6 eV off, no better than no change), and oxynitrides, the interface's own dipole and the other properties are unchecked.", "properties": {"barrier for holes": {"bar": "missed, with an error in a change of 0.63 eV, where 0.5 was allowed and predicting no change gives 1.03", "least_change_taken_as_resolved": "0.65 eV"}}, "failed": {"barrier for electrons": "an error in a change of 1.63 eV, against a bar of 0.50 and 1.60 for predicting no change"}}, "known_limit": "Against 12 measured cases on GaN and SiC, ten of this method's conduction edges were within about 0.8 eV, as often high as low. MgO's was about 3 eV too low, and that of an oxide of Al and Ti 1.5 eV too high. So a change in the barrier for electrons between insulators was no better than predicting none.", "caveats": ["By our own rule, a cell is partly crystallised if its cations' strongest Bragg peak is over half a perfect crystal's. Glassy ones have 0.15 to 0.4 of it, and some lie between.", "The hybrid's gaps of these glasses can miss those of real films by about 2 eV either way. Silica's is 9.9 eV against a measured 8.9 (Afanas'ev and Stesmans, 2000), and MgO's barriers on GaN are 2.3 eV for holes and 0.1 for electrons, against a measured 1.2 and 2.8 (Supardan and colleagues, 2019)."], "quench_ps": 13.8, "partly_crystallised": false, "density_g_cm3": 7.408, "optical_permittivity_zz": 3.935, "gap_ev": {"r2scan": 4.088, "hse06": 5.209, "dielectric_dependent_pbe0": 6.021, "dielectric_dependent_pbe0_with_vibrations": 5.818}, "cations": {"Hf": {"anions_around": 6.292, "median_bond_angstrom": 2.117}, "Nb": {"anions_around": 5.667, "median_bond_angstrom": 1.954}}, "largest_force_left_ev_angstrom": 0.05, "structure_from_learned_potential": {"lattice_angstrom": [[10.971, 0.0, 0.0], [0.0, 10.971, 0.0], [0.0, 0.0, 10.971]], "sites_fractional": [["O", 0.013, 0.8667, 0.2656], ["O", 0.4327, 0.0019, 0.6781], ["O", 0.2425, 0.3111, 0.6786], ["Hf", 0.6055, 0.6699, 0.4799], ["Hf", 0.2339, 0.8539, 0.0732], ["Hf", 0.8369, 0.0801, 0.5113], ["O", 0.1345, 0.5342, 0.7796], ["O", 0.7262, 0.3728, 0.6666], ["Hf", 0.8051, 0.5119, 0.2724], ["O", 0.0386, 0.0844, 0.2351], ["O", 0.2484, 0.1267, 0.3405], ["Nb", 0.2904, 0.5181, 0.1056], ["Hf", 0.8032, 0.0663, 0.8047], ["Hf", 0.201, 0.6451, 0.6642], ["O", 0.3411, 0.7619, 0.7211], ["O", 0.4673, 0.526, 0.1531], ["O", 0.8326, 0.3442, 0.1609], ["Hf", 0.3524, 0.4114, 0.5469], ["O", 0.9929, 0.1631, 0.4442], ["O", 0.5873, 0.4955, 0.8234], ["Hf", 0.9298, 0.9843, 0.1345], ["O", 0.3609, 0.5235, 0.7059], ["O", 0.5469, 0.859, 0.1674], ["O", 0.1062, 0.8132, 0.6819], ["O", 0.7892, 0.8766, 0.1827], ["O", 0.9237, 0.1319, 0.6825], ["O", 0.7467, 0.2237, 0.4489], ["Hf", 0.5852, 0.6687, 0.1643], ["O", 0.189, 0.4231, 0.0084], ["O", 0.4815, 0.6938, 0.3282], ["O", 0.1063, 0.297, 0.213], ["O", 0.9926, 0.3735, 0.6352], ["O", 0.4932, 0.0114, 0.3418], ["O", 0.6002, 0.3466, 0.0462], ["O", 0.1679, 0.0619, 0.5603], ["Hf", 0.4738, 0.6406, 0.8093], ["Hf", 0.6447, 0.0118, 0.25], ["Hf", 0.9204, 0.7727, 0.6359], ["O", 0.3604, 0.5538, 0.9356], ["O", 0.7068, 0.6832, 0.3179], ["O", 0.1798, 0.3435, 0.4558], ["Nb", 0.2514, 0.2837, 0.2979], ["O", 0.4231, 0.3091, 0.8577], ["Hf", 0.2633, 0.4202, 0.8392], ["Nb", 0.0763, 0.8958, 0.8496], ["O", 0.7586, 0.5158, 0.4828], ["O", 0.5154, 0.5166, 0.5187], ["O", 0.6366, 0.4286, 0.3119], ["O", 0.8647, 0.0867, 0.9779], ["O", 0.6233, 0.0492, 0.0572], ["O", 0.2557, 0.9109, 0.2421], ["Hf", 0.7295, 0.215, 0.0631], ["Hf", 0.6387, 0.3653, 0.4997], ["O", 0.9483, 0.4088, 0.3668], ["O", 0.5446, 0.7321, 0.9719], ["O", 0.0739, 0.9448, 0.0223], ["O", 0.0178, 0.6276, 0.5535], ["O", 0.731, 0.5766, 0.121], ["O", 0.6363, 0.9386, 0.8459], ["O", 0.1837, 0.0105, 0.7995], ["O", 0.9612, 0.9133, 0.489], ["Hf", 0.093, 0.2321, 0.5965], ["O", 0.3749, 0.9326, 0.9841], ["O", 0.6006, 0.1991, 0.2222], ["Hf", 0.4039, 0.8598, 0.352], ["O", 0.8138, 0.117, 0.2066], ["O", 0.7784, 0.7602, 0.524], ["O", 0.2418, 0.5623, 0.5056], ["O", 0.8629, 0.6372, 0.7376], ["O", 0.5213, 0.835, 0.5019], ["O", 0.3542, 0.3233, 0.1548], ["Nb", 0.5418, 0.9098, 0.9904], ["O", 0.1646, 0.77, 0.9115], ["Hf", 0.8631, 0.4915, 0.6359], ["O", 0.5915, 0.7191, 0.6899], ["Nb", 0.5246, 0.3509, 0.1988], ["O", 0.2681, 0.6878, 0.1206], ["O", 0.9468, 0.6341, 0.3138], ["O", 0.7506, 0.9662, 0.3933], ["O", 0.5067, 0.3078, 0.6273], ["Hf", 0.8578, 0.8066, 0.3484], ["Hf", 0.0826, 0.5299, 0.3975], ["Nb", 0.5738, 0.3327, 0.7923], ["Hf", 0.9458, 0.2455, 0.2759], ["O", 0.4169, 0.3375, 0.3833], ["Hf", 0.5773, 0.9024, 0.6617], ["O", 0.2596, 0.8685, 0.471], ["O", 0.7178, 0.0182, 0.6415], ["O", 0.6948, 0.2132, 0.8636], ["O", 0.9065, 0.8967, 0.7908], ["Hf", 0.121, 0.9864, 0.379], ["O", 0.2089, 0.5034, 0.2633], ["Hf", 0.2714, 0.9359, 0.6467]]}, "structure_after_r2scan": {"lattice_angstrom": [[10.591, -0.337, 0.029], [-0.337, 11.169, -0.107], [0.029, -0.107, 11.096]], "sites_fractional": [["O", 0.0345, 0.8519, 0.2136], ["O", 0.4239, 0.0089, 0.6686], ["O", 0.2162, 0.3185, 0.687], ["Hf", 0.6156, 0.6699, 0.4864], ["Hf", 0.1891, 0.8314, 0.0916], ["Hf", 0.7926, 0.0949, 0.5119], ["O", 0.1323, 0.5422, 0.7864], ["O", 0.7291, 0.3649, 0.665], ["Hf", 0.8191, 0.5131, 0.2596], ["O", 0.0231, 0.0699, 0.2594], ["O", 0.2675, 0.1192, 0.3258], ["Nb", 0.2849, 0.5112, 0.1171], ["Hf", 0.7882, 0.0587, 0.8001], ["Hf", 0.2158, 0.6543, 0.6801], ["O", 0.3781, 0.7618, 0.7485], ["O", 0.4741, 0.528, 0.1563], ["O", 0.839, 0.3392, 0.1466], ["Hf", 0.3457, 0.4112, 0.5581], ["O", 0.9458, 0.1914, 0.447], ["O", 0.6041, 0.4883, 0.8287], ["Hf", 0.9271, 0.9892, 0.1249], ["O", 0.3648, 0.5245, 0.7175], ["O", 0.542, 0.8586, 0.1806], ["O", 0.1308, 0.8288, 0.6867], ["O", 0.7908, 0.8722, 0.1772], ["O", 0.9064, 0.1482, 0.6791], ["O", 0.683, 0.2078, 0.4519], ["Hf", 0.5974, 0.6736, 0.1693], ["O", 0.1803, 0.4149, 0.0161], ["O", 0.4923, 0.69, 0.3324], ["O", 0.1183, 0.2765, 0.2121], ["O", 0.0009, 0.4087, 0.5791], ["O", 0.5064, 0.0099, 0.3608], ["O", 0.6086, 0.3466, 0.0309], ["O", 0.1532, 0.0872, 0.5328], ["Hf", 0.4943, 0.6302, 0.8225], ["Hf", 0.6459, 0.0182, 0.2501], ["Hf", 0.9361, 0.7806, 0.6252], ["O", 0.3657, 0.5482, 0.9455], ["O", 0.7218, 0.6735, 0.318], ["O", 0.1832, 0.3354, 0.4552], ["Nb", 0.2657, 0.2772, 0.3057], ["O", 0.4125, 0.3116, 0.8595], ["Hf", 0.2545, 0.4241, 0.847], ["Nb", 0.0789, 0.9152, 0.8507], ["O", 0.7623, 0.5218, 0.4969], ["O", 0.5141, 0.5175, 0.5216], ["O", 0.6511, 0.4251, 0.3121], ["O", 0.8581, 0.082, 0.9712], ["O", 0.6131, 0.0434, 0.0616], ["O", 0.2746, 0.8939, 0.244], ["Hf", 0.7284, 0.21, 0.052], ["Hf", 0.6263, 0.3713, 0.4995], ["O", 0.9484, 0.4097, 0.3454], ["O", 0.5545, 0.7294, 0.9852], ["O", 0.0808, 0.9716, 0.0151], ["O", 0.0362, 0.6418, 0.5627], ["O", 0.7399, 0.5771, 0.116], ["O", 0.617, 0.9338, 0.8536], ["O", 0.1769, 0.0396, 0.7884], ["O", 0.002, 0.8816, 0.4593], ["Hf", 0.0653, 0.2396, 0.5908], ["O", 0.3546, 0.9099, 0.0043], ["O", 0.5974, 0.2041, 0.2098], ["Hf", 0.4191, 0.8526, 0.358], ["O", 0.8124, 0.1198, 0.1935], ["O", 0.7935, 0.7679, 0.5114], ["O", 0.2493, 0.5619, 0.5236], ["O", 0.8661, 0.6545, 0.7306], ["O", 0.5257, 0.8254, 0.5107], ["O", 0.3626, 0.3237, 0.1591], ["Nb", 0.5247, 0.9001, 0.0028], ["O", 0.1404, 0.7786, 0.9147], ["Hf", 0.8611, 0.4998, 0.6446], ["O", 0.6047, 0.7045, 0.6867], ["Nb", 0.5398, 0.3576, 0.1836], ["O", 0.2333, 0.6671, 0.1184], ["O", 0.9638, 0.6355, 0.3242], ["O", 0.7708, 0.9707, 0.383], ["O", 0.4947, 0.3144, 0.6351], ["Hf", 0.8744, 0.8014, 0.3377], ["Hf", 0.0838, 0.5215, 0.4222], ["Nb", 0.5706, 0.3285, 0.7959], ["Hf", 0.9473, 0.2454, 0.2697], ["O", 0.4245, 0.3343, 0.3992], ["Hf", 0.5409, 0.8797, 0.6818], ["O", 0.2695, 0.8799, 0.4731], ["O", 0.7007, 0.9976, 0.6449], ["O", 0.6861, 0.2036, 0.8575], ["O", 0.9134, 0.9105, 0.7775], ["Hf", 0.142, 0.9703, 0.3564], ["O", 0.2152, 0.4927, 0.2776], ["Hf", 0.2501, 0.9772, 0.6282]]}, "run_times": ["r²SCAN and HSE06 on the channel's crystal in our DFT code (8 atoms): 8 s on 16 vCPUs (Intel Xeon).", "melt, quench and vibrations of the glass with PET-MAD, 6 runs (93 atoms): 2,270 to 2,633 s each on 4 vCPUs (AMD EPYC).", "r²SCAN relaxation of the glass in our DFT code, 6 runs (93 atoms): 191 to 855 s each on 16 vCPUs (AMD EPYC, Intel Xeon).", "levels of the glass in our DFT code, once with HSE06 and twice with dielectric-dependent PBE0, 6 runs (93 atoms): 351 to 581 s each on 16 vCPUs (AMD EPYC).", "melt and quench of the insulator on the channel with PET-MAD, 10 runs (273 atoms): 1,448 to 2,198 s each on 16 vCPUs (AMD EPYC).", "r²SCAN relaxation of the stack in our DFT code, 10 runs (369 atoms): 221 to 509 s each on 16 vCPUs (AMD EPYC, Intel Xeon)."]}